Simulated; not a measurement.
{"formula": "AgZn11Ga17", "space_group": "Cm", "property": "plasma frequency and Fermi velocity", "method": {"name": "r²SCAN", "program": "The DFT code and BoltzTraP2 26.3.1", "known_error": "In our tests on 28 metals, its plasma frequencies missed the measured ones by 13% in the median and were mostly too high, most of all in the magnets Fe and FeSn, at 1.7 and 2.6 times the measured."}, "notes": ["BoltzTraP2 interpolated the bands from 7216 irreducible k-points. The sums over the Fermi surface are at 300 K, without spin–orbit coupling. The plasma frequency is Drude's, unscreened. All electrons are taken to have one mean free path λ, which isn't calculated. Correlations that make electrons heavier are left out."], "caution": "Some of these results are doubtful; see the notes after them.", "values": {"plasma_frequency_eV": 4.58, "rms_fermi_velocity_1e5_m_per_s": 6.7, "resistivity_times_mean_free_path_1e-16_ohm_m2": 17.2, "lowest_plasma_frequency_eV": 4.47, "highest_plasma_frequency_eV": 4.68, "resistivity_times_mean_free_path_along_best_axis_1e-16_ohm_m2": 16.7, "resistivity_times_mean_free_path_along_worst_axis_1e-16_ohm_m2": 18.1}, "structure": {"cell": {"a": 9.995, "b": 13.836, "c": 8.741, "beta": 126.39}, "sites": [["Ag", "2a", 0.0023, 0, -0.0134], ["Zn", "2a", 0.1929, 0, 0.3924], ["Zn", "4b", 0.0151, 0.4028, 0.1931], ["Zn", "4b", 0.094, 0.097, 0.58], ["Zn", "4b", 0.1163, 0.316, 0.9925], ["Zn", "4b", 0.2084, 0.4014, 0.755], ["Zn", "4b", 0.3, 0.3086, 0.3788], ["Ga", "2a", 0.2249, 0, 0.9205], ["Ga", "2a", 0.4265, 0, 0.8235], ["Ga", "2a", 0.4836, 0, 0.4446], ["Ga", "2a", 0.8063, 0, 0.361], ["Ga", "2a", 0.7466, 0, 0.0321], ["Ga", "4b", 0.0969, 0.2829, 0.4797], ["Ga", "4b", 0.2489, 0.1443, 0.1913], ["Ga", "4b", 0.3003, 0.2109, 0.8908], ["Ga", "4b", 0.3795, 0.1558, 0.601], ["Ga", "4b", 0.4717, 0.3417, 0.7732], ["Ga", "4b", 0.4587, 0.3519, 0.1924]], "relaxed_in": "r²SCAN", "starting_structure": "a calculated one from the Alexandria database"}, "ground_state": {"method": "r²SCAN", "program": "dft", "energy_above_hull_meV_per_atom": 104, "magnetic_order": "none"}, "notes_on_the_results": {"notes": ["The plasma frequency is 4.68 eV along b, 4.61 at 6° from [10−1] and 4.47 at 4° from [101], with a root mean square of 4.58. On their own k-mesh, these sums have 0.30 states per eV and atom at the Fermi level.", "The resistivity times λ is 16.7 × 10⁻¹⁶ Ω m² at 4° from [10−1], 16.9 along b and 18.1 at 6° from [101], with a harmonic mean of 17.2.", "These figures aren't quite converged: between the two densest k-meshes that were used, the lowest, the middle and the highest plasma frequency differ by 0.16, 0.13 and 0.15 eV, and their root mean square by 3%.", "The remaining notes are on the crystal's structure and ground state.", "The crystal's relaxation moved far from the starting structure."]}, "run_times": {"this_property": ["r²SCAN single point with band energies, 19 runs (29 atoms, 96 k-points): from 62 s (bands at 54 k-points) to 18 min (bands at 1,031 k-points) on 16 vCPUs (Intel Xeon), summing to 2.7 h.", "BoltzTraP2, band interpolation and Boltzmann transport, 5 runs (29 atoms, 11 bands): from 7 s (54 irreducible k-points) to 44 s (2,552 irreducible k-points) on 4 vCPUs (AMD EPYC), summing to 90 s.", "BoltzTraP2, band interpolation and Boltzmann transport (29 atoms, 11 bands, 7,216 irreducible k-points): 2.8 min on 32 vCPUs (Intel Xeon).", "Together these used 45 vCPU-hours."]}}